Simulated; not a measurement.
{"formula": "NiPtCm2O6", "space_group": "P2_1/c", "property": "relaxed structure and formation energy", "method": {"name": "r²SCAN+U (U = 2.4 eV on Ni)", "program": "dft", "known_error": "On oxides and halides with a U in our tests, it missed measured formation enthalpies by 0.03 eV per atom and volumes by 1% on average."}, "notes": ["DFT took every step of the relaxation. No distortion of lower symmetry was looked for, except any that an order of spins or orbitals brings, so the crystal may be unstable against one.", "The values with spin–orbit coupling rest on a further run, with no atom moved and the spins started along c. All the others leave it out. With Pa to Cm we haven't tested the coupling's effect on the formation energy against measurement, and it can differ much between functionals and between programs.", "The hull is built from a list of measured and predicted phases of these elements, in the same method. Most of those were relaxed by a learned potential and then loosely by DFT, which in a few left the potential's cell as it was.", "The energies of the metals with a U, and of O₂, F₂ and Cl₂, each have a shift that is fitted to measured formation enthalpies.", "The density takes Cm's mass number as 247.", "A label such as O1 counts that element's sites, in the structure's order.", "Our list of phases has no other structure of this formula, so none was compared.", "Nearly all the compounds of Cm from which the hull is built are copies of like elements' compounds, so a missing competing phase is likelier than usual.", "Curium has no stable isotope, so this crystal is radioactive.", "In our tests on oxides, the gap in r²SCAN with a U missed measured ones by 0.5 eV on average, and was about as often too wide as too narrow.", "With spin–orbit coupling a gap in r²SCAN+U is usually too narrow, so it needn't be nearer the real one than the gap without.", "r²SCAN+U can choose the wrong magnetic order, or give one to a crystal that really has none."], "structure": {"cell": {"a": 5.411, "b": 5.743, "c": 9.465, "beta": 124.8}, "sites": [["Ni", "2a", 0, 0, 0], ["Pt", "2d", 0.5, 0, 0.5], ["Cm", "4e", 0.2302, 0.0684, 0.7494], ["O", "4e", 0.143, 0.1959, 0.4478], ["O", "4e", 0.2577, 0.7014, 0.4464], ["O", "4e", 0.3566, 0.0325, 0.2512]], "relaxed_in": "r²SCAN+U (U = 2.4 eV on Ni)", "before_relaxation": {"source": "a guess, made by putting other elements into another crystal's structure, with its cell estimated from like compounds, by learned potentials and a fit to DFT's volumes", "space_group": "P2_1/c", "cell": {"a": 5.414, "b": 5.731, "c": 9.455, "beta": 124.84}, "sites": [["Ni", "2a", 0, 0, 0], ["Pt", "2d", 0.5, 0, 0.5], ["Cm", "4e", 0.2274, 0.0716, 0.749], ["O", "4e", 0.1378, 0.1953, 0.4451], ["O", "4e", 0.2531, 0.7008, 0.4416], ["O", "4e", 0.3634, 0.0393, 0.2505]]}}, "values": {"formation_energy_eV_per_atom": -2.339, "energy_above_hull_meV_per_atom": 0, "band_gap_eV": 2.01, "gap_is_direct": false, "least_direct_gap_eV": 2.1, "density_g_per_cm3": 11.6, "volume_Å3_per_atom": 12.08, "magnetic_order": "ferrimagnetic", "kind_of_order_is_decided_in_this_method": true, "net_moment_μB_per_formula_unit": 2.0, "formation_energy_with_spin_orbit_eV_per_atom": -2.332, "band_gap_with_spin_orbit_eV": 1.81, "dimensions_of_bonding": 3, "is_polar": false, "nearest_neighbours_Å": {"Pt–O": 2.02, "Ni–O": 2.04, "Cm–O": 2.31}, "neighbours": {"Ni": "6 O (2 at 2.04 and 4 at 2.08 Å) [NiO₆ octahedron]", "Pt": "6 O (2 at 2.02 and 4 at 2.04 Å) [PtO₆ octahedron]", "Cm": "8 O at 2.31 to 2.73 Å [1 more O at 3.22 Å]", "O1": "1 Pt at 2.04 Å, 1 Ni at 2.08 Å (Pt–O–Ni 147°) and 3 Cm (1 at 2.36, 1 at 2.57 and 1 at 2.72 Å)", "O2": "1 Pt at 2.04 Å, 1 Ni at 2.08 Å (Pt–O–Ni 146°) and 3 Cm (1 at 2.36, 1 at 2.56 and 1 at 2.73 Å)", "O3": "1 Pt at 2.02 Å, 1 Ni at 2.04 Å (Pt–O–Ni 146°) and 2 Cm at 2.31 and 2.39 Å"}, "shortest_distances_of_other_pairs_Å": {"Ni–Cm": 3.15, "Pt–Cm": 3.15, "Cm–Cm": 3.81, "Ni–Pt": 3.89}, "lowest_mixture_of_other_formulas": [{"formula": "Pt2Cm2O7", "space_group": "Fd-3m", "share_of_atoms": 0.55, "formation_energy_eV_per_atom": -2.153, "structure_is_by_analogy": true}, {"formula": "Cm2O3", "space_group": "Ia-3", "share_of_atoms": 0.25, "formation_energy_eV_per_atom": -3.588, "structure_is_by_analogy": true}, {"formula": "NiO", "space_group": "Fm-3m", "share_of_atoms": 0.2, "formation_energy_eV_per_atom": -1.234, "structure_is_from": "the Materials Project"}], "energy_above_that_mixture_meV_per_atom": -11}, "notes_on_the_results": {"notes": ["Through its 6 O, Ni shares faces with 2 Cm, edges with 4 Cm, and corners with 6 Pt and 2 Cm. Through its 6 O, Pt shares faces with 2 Cm, edges with 4 Cm, and corners with 6 Ni and 2 Cm. Through its 8 O, Cm shares faces with 1 Ni and 1 Pt, edges with 2 Ni, 2 Pt and 4 Cm, and corners with 1 Ni, 1 Pt and 6 Cm.", "The formation energy is relative to Ni's fitted energy, fcc Pt, antiferromagnetic distorted double hcp Cm and O₂'s fitted energy.", "The relaxed crystal is itself among the listed phases, one built by analogy with a form of Sm₂NiPtO₆.", "Occupations of the d shells' natural orbitals, out of 1 for each spin, with U = 2.4 eV on Ni: Ni, majority 1.00 × 2, 0.99 × 2, 0.98 and minority 0.99 × 3, 0.16, 0.15.", "The band gap runs from the top of the valence bands at Γ in the majority spin to the bottom of the conduction bands at Γ in the other. The least direct gap within one spin lies at Γ."]}, "run_times": {"relaxation_and_ground_state": ["r²SCAN+U single point, 7 runs (20 atoms, spin-polarised): from 40 s (36 k-points, light settings) to 94 s (36 k-points) on 4 vCPUs (Intel Xeon), summing to 7.2 min.", "r²SCAN+U single point, 18 runs (spin-polarised): from 15 s (20 atoms, 36 k-points, light settings) to 2.7 min (20 atoms, 168 k-points) on 16 vCPUs, summing to 13 min.", "r²SCAN+U relaxation (20 atoms, 36 k-points, spin-polarised, 7 steps): 2.1 min on 16 vCPUs (Intel Xeon).", "r²SCAN+U single point with band energies, 3 runs (20 atoms, spin-polarised): from 32 s (24 k-points, bands at 16 k-points) to 3.4 min (168 k-points, bands at 99 k-points) on 16 vCPUs (Intel Xeon), summing to 6.6 min.", "r²SCAN+U+SOC single point with band energies, 2 runs (20 atoms, 24 k-points): 4.8 min (bands at 16 k-points) and 45 min (with a search for the band edges over many further k-points) on 16 vCPUs (Intel Xeon).", "Together these used 20 vCPU-hours."]}}